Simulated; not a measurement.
{"formula": "YVS3", "space_group": "Pnma", "property": "band gap and magnetic moments under pressure", "method": {"name": "r²SCAN, from cells of slightly less and more volume with the shape and atoms relaxed, at 0 K", "program": "dft", "known_error": "In our tests of r²SCAN on nine mostly stiff crystals without moments, the gap's dE/d ln V was on average 1.0 eV from the measured one and its dE/dP 7 meV per GPa, though a soft crystal's error per GPa can be many times that, and those tests say nothing of a magnet's slopes."}, "notes": ["The remaining notes are on the crystal's structure and ground state.", "r²SCAN can choose the wrong magnetic order, or give one to a crystal that really has none."], "caution": "Some of these results are doubtful; see the notes after them.", "values": {"gap_slope_with_pressure_meV_per_GPa": 0.7, "gap_slope_with_log_volume_eV": -0.06, "least_direct_gap_slope_with_log_volume_eV": 1.53, "log_moment_slope_with_log_volume": 0.22, "hydrostatic_bulk_modulus_GPa": 88.5}, "structure": {"cell": {"a": 6.804, "b": 9.085, "c": 6.239}, "sites": [["Y", "4c", 0.1023, 0.25, 0.4586], ["V", "4a", 0, 0, 0], ["S", "4c", 0.4697, 0.25, 0.6301], ["S", "8d", 0.1868, 0.56, 0.6747]], "relaxed_in": "r²SCAN", "starting_structure": "a calculated one from the Alexandria database"}, "ground_state": {"method": "r²SCAN", "program": "dft", "energy_above_hull_meV_per_atom": 31, "band_gap_eV": 0.18, "magnetic_order": "ferromagnetic"}, "notes_on_the_results": {"notes": ["With 1% less and more volume (steps of 0.01 in ln V), and the shape and atoms relaxed, in the same magnetic order, the pressure changes by +0.90 and −0.87 GPa, which is a bulk modulus of 88.5 GPa. Each 1% of volume changes a by 0.20%, b by 0.37% and c by 0.43%.", "The r²SCAN gap changes by 0 meV when squeezed and by −1 meV when stretched, so dE/d ln V is −0.06 eV and dE/dP is 0.7 meV per GPa.", "The least direct gap changes by −15 meV when squeezed and by +15 meV when stretched, so its dE/d ln V is 1.53 eV and its dE/dP is −17.3 meV per GPa.", "The integral of the spin density's size, which is 0.46 μB per atom, changes by −0.22% when squeezed and by +0.22% when stretched, so d ln m/d ln V is 0.22. The net moment doesn't change.", "A slope of under 1 eV in the volume is within the method's error, so even its sign is unsure.", "The remaining notes are on the crystal's structure and ground state.", "Calculated moments can open a gap as narrow as this crystal's in one that is really a metal, as r²SCAN's do in TaSe₂, though a real gap may also be wider."]}, "run_times": {"this_property": ["r²SCAN relaxation in a fixed cell, 8 runs (20 atoms, 96 k-points, spin-polarised): from 17 s (1 step) to 44 s (3 steps) on 16 vCPUs (AMD EPYC), summing to 3.8 min.", "r²SCAN single point with band energies, 3 runs (20 atoms, 96 k-points, spin-polarised): from 29 s (bands at 69 k-points) to 39 s (bands at 92 k-points) on 16 vCPUs (AMD EPYC), summing to 99 s.", "Together these used 87 vCPU-minutes."]}}